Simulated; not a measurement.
{"formula": "CaLa2Au3", "space_group": "P4/mmm", "property": "plasma frequency and Fermi velocity", "method": {"name": "r²SCAN", "program": "The DFT code and BoltzTraP2 26.3.1", "known_error": "In our tests on 28 metals, its plasma frequencies missed the measured ones by 13% in the median and were mostly too high, most of all in the magnets Fe and FeSn, at 1.7 and 2.6 times the measured."}, "notes": ["BoltzTraP2 interpolated the bands from 330 irreducible k-points. The sums over the Fermi surface are at 300 K, without spin–orbit coupling. The plasma frequency is Drude's, unscreened. All electrons are taken to have one mean free path λ, which isn't calculated. Correlations that make electrons heavier are left out."], "values": {"plasma_frequency_eV": 4.76, "rms_fermi_velocity_1e5_m_per_s": 5.78, "resistivity_times_mean_free_path_1e-16_ohm_m2": 13.2, "lowest_plasma_frequency_eV": 4.02, "highest_plasma_frequency_eV": 5.09, "resistivity_times_mean_free_path_along_best_axis_1e-16_ohm_m2": 11.5, "resistivity_times_mean_free_path_along_worst_axis_1e-16_ohm_m2": 19.1}, "structure": {"cell": {"a": 3.723, "c": 11.215}, "sites": [["Ca", "1a", 0, 0, 0], ["La", "2g", 0, 0, 0.3272], ["Au", "1d", 0.5, 0.5, 0.5], ["Au", "2h", 0.5, 0.5, 0.1657]], "relaxed_in": "r²SCAN", "starting_structure": "a calculated one from the Alexandria database"}, "ground_state": {"method": "r²SCAN", "program": "dft", "energy_above_hull_meV_per_atom": 55, "magnetic_order": "none"}, "notes_on_the_results": {"notes": ["The plasma frequency is 5.09 eV in the ab plane and 4.02 along c, with a root mean square of 4.76. On their own k-mesh, these sums have 0.67 states per eV and atom at the Fermi level.", "The resistivity times λ is 11.5 × 10⁻¹⁶ Ω m² in the ab plane and 19.1 along c, with a harmonic mean of 13.2."]}, "run_times": {"this_property": ["r²SCAN single point with band energies, 2 runs (6 atoms, 288 k-points): 9 s (bands at 60 k-points) and 17 s (bands at 140 k-points) on 4 vCPUs (AMD EPYC).", "r²SCAN single point with band energies, 3 runs (6 atoms, 288 k-points): from 8 s (bands at 330 k-points) to 9 s (bands at 320 k-points) on 16 vCPUs (AMD EPYC), summing to 25 s.", "BoltzTraP2, band interpolation and Boltzmann transport, 3 runs (6 atoms, 7 bands): from 5 s (60 irreducible k-points) to 7 s (330 irreducible k-points) on 4 vCPUs (AMD EPYC), summing to 18 s.", "Together these used 9.6 vCPU-minutes."]}}